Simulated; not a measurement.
{"formula": "C2H6O2S", "space_group": "Cmcm", "property": "relaxed structure and formation energy", "method": {"name": "r²SCAN+rVV10", "program": "dft", "known_error": "On molecular and organic crystals with hydrogen in our tests, none with a Hubbard U, it put 14 formation energies 0.1 eV per atom below their measured enthalpies, and made volumes 5% too small, on average. Its competing phases and elements may have used any of our builds. Put on one zero, their energies agreed within 0.13 meV per atom in nine of ten, but about one magnetic run in fifty ended in another state."}, "notes": ["A learned potential took the relaxation's first steps, and DFT finished it. No distortion of lower symmetry was looked for, except any that an order of spins or orbitals brings, so the crystal may be unstable against one.", "The hull is built from a list of measured and predicted phases of these elements, in the same method. Most of those were relaxed by a learned potential and then loosely by DFT, which in a few left the potential's cell as it was.", "The formation energy leaves out zero-point energy, which matters with so much hydrogen.", "The cohesive energy is relative to free atoms, and not to free molecules.", "An organic compound can lie far above the hull and still keep, since its bonds change only over high barriers.", "A label such as H1 counts that element's sites, in the structure's order.", "The formation energy is relative to graphite, H₂ molecules, O₂ molecules and orthorhombic S₈.", "Our list of phases has no other structure of this formula, so none was compared.", "In a crystal of molecules, the gap in r²SCAN+rVV10 was typically 35 to 45% narrower than by G₀W₀ in our tests."], "structure": {"cell": {"a": 7.036, "b": 7.903, "c": 7.06}, "sites": [["C", "8f", 0, 0.2172, 0.0541], ["H", "8f", 0, 0.2963, 0.5725], ["H", "16h", 0.1275, 0.1394, 0.0607], ["O", "8g", 0.1756, 0.4519, 0.25], ["S", "4c", 0, 0.3548, 0.25]], "relaxed_in": "r²SCAN+rVV10", "before_relaxation": {"source": "a measured one, of the deuterated compound, from the Crystallography Open Database", "space_group": "Cmcm", "cell": {"a": 7.129, "b": 7.932, "c": 7.177}, "sites": [["C", "8f", 0, 0.2186, 0.0572], ["H", "8f", 0, 0.2958, 0.5667], ["H", "16h", 0.1258, 0.1394, 0.0633], ["O", "8g", 0.1722, 0.4507, 0.25], ["S", "4c", 0, 0.3557, 0.25]]}}, "values": {"formation_energy_eV_per_atom": -0.491, "energy_above_hull_meV_per_atom": 149, "cohesive_energy_eV_per_atom": 3.96, "band_gap_eV": 6.85, "gap_is_direct": true, "least_direct_gap_eV": 6.85, "density_g_per_cm3": 1.59, "volume_Å3_per_atom": 8.92, "magnetic_order": "none", "dimensions_of_bonding": 0, "is_polar": false, "nearest_neighbours_Å": {"C–H": 1.09, "O–S": 1.45}, "neighbours": {"C": "3 H at 1.09 Å and 1 S at 1.76 Å", "H1": "1 C at 1.09 Å", "H2": "1 C at 1.09 Å", "O": "1 S at 1.45 Å", "S": "2 O at 1.45 Å (116° apart) and 2 C at 1.76 Å"}, "lowest_mixture_of_other_formulas": [{"formula": "H2O", "space_group": "R-3", "share_of_atoms": 0.545, "formation_energy_eV_per_atom": -1.067, "structure_is_from": "the Materials Project"}, {"formula": "CH4", "space_group": "I-43m", "share_of_atoms": 0.227, "formation_energy_eV_per_atom": -0.258, "structure_is_from": "the Materials Project"}, {"formula": "C", "share_of_atoms": 0.136}, {"formula": "S", "share_of_atoms": 0.091}], "energy_above_that_mixture_meV_per_atom": 149}, "measured": ["Measured at 4 K: a = 7.129 Å, b = 7.932 Å and c = 7.177 Å (Ibberson, Acta Crystallographica C, 2007; COD 2015940). That crystal had deuterium in place of hydrogen. The relaxed volume is 3.3% smaller. In the measured cell, the relaxed fractional coordinates put every atom within 0.05 Å of its measured place.", "Measured: formation enthalpy -449.8 kJ/mol (quoted from NIST WebBook).", "Measured: volume 9.22 Å³/atom (4 K, diffraction)."], "notes_on_the_results": {"notes": ["The strongest bonds, judged by their lengths, form separate C₂H₆O₂S groups, and the shortest contact between those is H–H at 2.36 Å. Between atoms other than H it is C–O at 3.39 Å.", "The relaxed crystal is itself among the listed phases, and the Materials Project or the COD lists a sample in its space group.", "No moments survive from a start with parallel spins.", "The band gap is direct, at Γ."]}, "run_times": {"relaxation_and_ground_state": ["r²SCAN+rVV10 single point (22 atoms, 63 k-points, spin-polarised): 5 s on 16 vCPUs (AMD EPYC).", "r²SCAN+rVV10 relaxation, 3 runs (22 atoms): from 5 s (60 k-points, 2 steps) to 15 s (63 k-points, 13 steps) on 16 vCPUs (AMD EPYC), summing to 27 s.", "r²SCAN+rVV10 single point with band energies (22 atoms, 60 k-points, bands at 79 k-points): 6 s on 16 vCPUs (AMD EPYC).", "r²SCAN+rVV10 single point with band energies (22 atoms, 60 k-points, bands at 4 k-points): 5 s on 4 vCPUs (AMD EPYC).", "Together these used 10 vCPU-minutes."]}}